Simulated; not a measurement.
{"formula": "C13H9Cl2NO3S", "space_group": "P-1", "property": "Bader charges", "method": {"name": "r²SCAN+rVV10, with Bader's analysis of the density", "program": "our DFT code", "known_error": "In our tests on over 100 crystals, our DFT code's and VASP's mean charges of an element differed by 0.01 e in the median, and by about 0.3 e at most, in perchlorates, where our DFT code's match a calculation with all the electrons."}, "notes": ["Sites are numbered by element in the order of the structure's list, and are given only where an element's atoms differ by 0.05 e or more.", "A Bader charge is not an oxidation state: in a salt it's usually smaller, and in an alloy it also counts how the atoms share the space.", "Our own script averages the atoms' charges, and gives any maximum of the density on a bond between two like atoms of a non-metal or metalloid to those atoms.", "The remaining notes are on the crystal's structure and ground state.", "In a crystal of molecules, the gap in r²SCAN+rVV10 was typically 35 to 45% narrower than by G₀W₀ in our tests."], "values": {"mean_charges_e": {"C": 0.11, "H": 0.14, "O": -1.32, "N": -1.44, "S": 3.15, "Cl": -0.23}, "charges_of_unlike_sites_e": {"C1": -0.02, "C2": 1.54, "C3": 0.0, "C4": -0.01, "C5": -0.03, "C6": 0.02, "C7": 0.06, "C8": 0.0, "C9": 0.02, "C10": -0.2, "C11": 0.04, "C12": 0.04, "C13": 0.02, "H1": 0.06, "H2": 0.09, "H3": 0.11, "H4": 0.09, "H5": 0.05, "H6": 0.09, "H7": 0.52, "H8": 0.11, "H9": 0.13, "O1": -1.37, "O2": -1.21, "O3": -1.39}, "mean_basin_volumes_Å3": {"C": 10.5, "H": 6.0, "O": 17.6, "N": 13.2, "S": 5.6, "Cl": 30.0}}, "structure": {"cell": {"a": 6.22, "b": 10.296, "c": 10.804, "alpha": 79.46, "beta": 73.33, "gamma": 84.61}, "sites": [["C", "2i", 0.0081, 0.1727, 0.0219], ["C", "2i", -0.008, 0.5173, 0.7349], ["C", "2i", 0.0032, 0.3947, 0.8319], ["C", "2i", 0.1538, 0.7018, 0.1429], ["C", "2i", 0.151, 0.8126, 0.0483], ["C", "2i", 0.1638, 0.2685, 0.9988], ["C", "2i", 0.16, 0.3791, 0.9039], ["C", "2i", 0.1678, 0.8939, 0.5946], ["C", "2i", 0.2347, 0.9888, 0.6504], ["C", "2i", 0.2961, 0.7767, 0.5803], ["C", "2i", 0.4265, 0.9611, 0.694], ["C", "2i", 0.447, 0.1568, 0.3182], ["C", "2i", 0.4889, 0.7504, 0.623], ["H", "2i", 0.0107, 0.0862, 0.0956], ["H", "2i", 0.0172, 0.9097, 0.5619], ["H", "2i", 0.1394, 0.0818, 0.6606], ["H", "2i", 0.2773, 0.688, 0.1979], ["H", "2i", 0.2733, 0.8874, 0.0286], ["H", "2i", 0.2857, 0.2604, 0.0543], ["H", "2i", 0.2969, 0.4569, 0.6133], ["H", "2i", 0.3, 0.1774, 0.2823], ["H", "2i", 0.4112, 0.341, 0.3875], ["O", "2i", 0.015, 0.7066, 0.4696], ["O", "2i", 0.1571, 0.3976, 0.2463], ["O", "2i", 0.4079, 0.6157, 0.4084], ["N", "2i", 0.1654, 0.5252, 0.6208], ["S", "2i", 0.2156, 0.6587, 0.5058], ["Cl", "2i", 0.3485, 0.501, 0.879], ["Cl", "2i", 0.5106, 0.0763, 0.7671]], "relaxed_in": "r²SCAN+rVV10", "starting_structure": "a measured one from the Crystallography Open Database"}, "ground_state": {"method": "r²SCAN+rVV10", "program": "our DFT code", "energy_above_hull_meV_per_atom": 297, "magnetic_order": "none"}, "notes_on_the_results": {"notes": ["The remaining notes are on the crystal's structure and ground state.", "Its volume ends 6% smaller than in the measured structure from which it began. The calculation leaves out thermal and zero-point expansion."]}, "run_times": {"this_property": ["Our DFT code, r²SCAN+rVV10 single point with Bader charges (58 atoms, 72 k-points): 44 s on 16 vCPUs (AMD EPYC)."]}}